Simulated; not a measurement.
{"formula": "MnTiS4", "space_group": "P2/m", "property": "magnetic ground state among collinear orders", "method": {"name": "r²SCAN+rVV10", "program": "dft", "known_error": "On insulators without a U in our tests, it told rightly whether a magnet has a net moment or is an antiferromagnet in 124 of 135, missed measured ordered moments by 0.4 μB on average, and gave an order to 9 of 22 that really have none. Its competing phases and elements may have used any of our builds. Put on one zero, their energies agreed within 0.13 meV per atom in nine of ten, but about one magnetic run in fifty ended in another state."}, "notes": ["The moments are spins alone, and a site's is that within a sphere whose radius is about 0.4 of its atom's shortest bond.", "A label such as S2 counts that element's sites, in the structure's order."], "caution": "Some of these results are doubtful; see the notes after them.", "values": {"magnetic_order": "antiferromagnetic", "kind_of_order_is_decided_in_this_method": true, "net_moment_μB_per_formula_unit": 0.0, "site_moments_μB": {"Mn": [2.92, -2.92], "S2": [0.05, -0.05]}, "list_of_orders": [{"order": "the ground state's order (spins opposed in none of the Mn–Mn pairs at 3.38 Å, all at 5.72 Å and all at 5.81 Å)", "energy_meV_per_magnetic_atom": -14.3}, {"order": "spins opposed in none of the Mn–Mn pairs at 3.38 Å, none at 5.72 Å and all at 5.81 Å", "energy_meV_per_magnetic_atom": -13.2}, {"order": "spins opposed in none of the Mn–Mn pairs at 3.38 Å, all at 5.72 Å and none at 5.81 Å", "energy_meV_per_magnetic_atom": -1.1}, {"order": "spins opposed in half of the Mn–Mn pairs at 3.38 Å, none at 5.72 Å and none at 5.81 Å", "energy_meV_per_magnetic_atom": -1.0}, {"order": "parallel spins", "energy_meV_per_magnetic_atom": 0}, {"order": "spins opposed in all of the Mn–Mn pairs at 3.38 Å, all at 5.72 Å and none at 5.81 Å", "energy_meV_per_magnetic_atom": 10.3}]}, "structure": {"cell": {"a": 5.798, "b": 3.379, "c": 5.728, "beta": 90.51}, "sites": [["Mn", "1a", 0, 0, 0], ["Ti", "1e", 0.5, 0.5, 0], ["S", "2m", 0.3246, 0, 0.7556], ["S", "2n", 0.1581, 0.5, 0.2361]], "relaxed_in": "r²SCAN+rVV10", "starting_structure": "a calculated one from the Alexandria database"}, "ground_state": {"method": "r²SCAN+rVV10", "program": "dft", "energy_above_hull_meV_per_atom": 26}, "notes_on_the_results": {"notes": ["By their coarse meshes of k-points, the list's energies can be several meV off.", "Spins are parallel out to 3.38 Å, and opposed in all of the Mn–Mn pairs at 5.73 Å and in all at 5.80 Å. The spins form alternating (1 0 −1) layers, 4.1 Å apart.", "This is the lowest state found from 14 collinear starts. The list's distances and energies, per Mn, are from rougher runs with fewer k-points, on the structure relaxed from parallel spins. With the two compared states relaxed and with the full k-points, this state lies 14.5 meV per Mn below parallel spins. The list leaves out further states, from +13.4 up.", "Calculated moments can open a gap as narrow as this crystal's in one that is really a metal, as r²SCAN's do in TaSe₂, though a real gap may also be wider."]}}